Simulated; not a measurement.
{"formula": "La2Pt3CuSi4", "space_group": "P-4m2", "property": "surface energy and work function", "of": {"face": "(1 0 0)", "terminations": ["LaPt2Si2, with LaPtCuSi2 at 2.14 Å beneath it as cut", "LaPtCuSi2, with LaPt2Si2 at 2.14 Å beneath it as cut"]}, "method": {"name": "r²SCAN on a slab", "program": "dft", "known_error": "In our r²SCAN tests, work functions were 0.2 eV too low on average and up to 0.7 (37 faces of 16 crystals), and five elements' mean surface energies within 21% of measurement; compounds' are untested."}, "notes": ["The surface stress is rough: in our test on one face of a metal, it went from 0.8 to 1.9 N/m with the mesh and the thickness.", "The cut breaks 14.2 La–Si (3.25 to 3.26 Å), 11.8 La–Pt (3.27 to 3.28 Å), 7.1 Pt–Si (2.44 to 2.49 Å), 4.7 Pt–Cu (3.02 Å), 2.4 Cu–Si (2.49 Å) and 2.4 La–Cu (3.27 Å) bonds per nm², for the two new faces together.", "The slab's two sides differ, so its energy and stress are their means, and any pair of numbers is in the order of the terminations.", "The slab is bare and stoichiometric. A learned potential (PET-OMat) chose its cut and starting positions, from which r²SCAN relaxed it, with its middle held. A reconstruction may have been missed, and no other thickness was tried.", "The values leave out spin–orbit coupling."], "values": {"mean_surface_energy_J_per_m2": 1.39, "work_function_eV": [4.03, 3.99], "mean_tensile_surface_stress_averaged_over_directions_N_per_m": 2.3, "outer_atoms_move_out_from_slab_middle_A": [{"La": -0.03, "Pt": {"least": -0.31, "greatest": -0.02}, "Si": {"least": -0.03, "greatest": 0.12}}, {"La": -0.04, "Pt": -0.03, "Cu": -0.33, "Si": {"least": -0.09, "greatest": 0.14}}]}, "structure": {"cell": {"a": 4.272, "c": 9.897}, "sites": [["La", "2g", 0, 0.5, 0.2507], ["Pt", "1a", 0, 0, 0], ["Pt", "2g", 0, 0.5, 0.6199], ["Cu", "1b", 0.5, 0.5, 0], ["Si", "1c", 0.5, 0.5, 0.5], ["Si", "1d", 0, 0, 0.5], ["Si", "2g", 0, 0.5, 0.8714]], "relaxed_in": "r²SCAN", "starting_structure": "a calculated one from the Alexandria database", "slab": {"atoms": 30, "thickness_A": 12.8, "surface_cell": {"a": 4.27, "b": 9.9, "gamma": 90.0}}}, "ground_state": {"method": "r²SCAN", "program": "dft", "energy_above_hull_meV_per_atom": 0, "magnetic_order": "none"}, "run_times": {"this_property": ["The learned potential PET-OMat, first guess at the structure, which DFT may not use (10 atoms): 7 s on 4 vCPUs (AMD EPYC).", "The learned potential PET-OMat, screening and relaxations of candidate slabs, 3 runs (at most 112 atoms): from 29 s (1 face) to 3.6 min (13 faces) on 16 vCPUs, summing to 4.7 min.", "r²SCAN relaxation in a fixed cell, 4 runs (cell with vacuum): from 44 s (20 atoms, 81 k-points, 4 steps) to 2.5 min (30 atoms, 36 k-points, 6 steps) on 16 vCPUs, summing to 5.0 min.", "r²SCAN single point, 8 runs: from 17 s (10 atoms, 1,183 k-points) to 93 s (40 atoms, 91 k-points, cell with vacuum) on 16 vCPUs, summing to 7.0 min.", "Together these used 4.5 vCPU-hours.", "These runs were for 4 cuts of its faces together."]}}